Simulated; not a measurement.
{"material": "amorphous Hf₀.₆Y₀.₄O₁.₈ on SiGe₃", "family": "amorphous insulators on silicon, germanium and other cubic channels", "design": {"channel": "SiGe3", "host": "Hf", "guest": "Y", "share": 0.4, "nitrogen": 0}, "what": "one cell of amorphous Hf₀.₆Y₀.₄O₁.₈", "formula": "Hf21Y14O63", "method": "Quenched from the melt with the learned potential PET-MAD, which also gave the vibrations, and relaxed with its cell in r²SCAN (our DFT code). The gap with vibrations is from one snapshot, so its difference from the gap at rest is noisy. A gap is at Γ. It passes over one filled level for every 20 anions, and up to as many empty ones that are spread over fewer than ten atoms. The optical permittivity is from r²SCAN in VASP.", "check_against_measurements": {"summary": "This method failed its check, against internal photoemission from one group on 12 channels and photoemission from seven groups on silicon. Between channels, a change in the insulator's conduction edge over the channel's valence edge was 0.68 eV off (root mean square), where 0.5 was allowed and predicting no change gives 0.70. A change of insulator was 0.69 eV off for electrons, against 0.64, and 0.87 for holes, against 0.92. Without silica, both were about twice as far off as predicting no change. Against internal photoemission, the conduction edges of insulators other than silica lay 0.5 eV too low on silicon, on average, and 0.5 eV too high on germanium. Barriers for holes were 0.7 eV too high on average, and Al₂O₃'s and HfO₂'s on silicon 0.9 to 2.3 eV too high. Nine of the alloy channels weren't compared, SiGe among them. The channel's gap, which the barrier for electrons subtracts, is unchecked, as are the density, the permittivity and the bonds.", "properties": {}}, "caveats": ["By our own rule, a cell is partly crystallised if its cations' strongest Bragg peak is over half a perfect crystal's. Glassy ones have 0.15 to 0.4 of it, and some lie between.", "The hybrid's gaps of these glasses can miss those of real films by about 2 eV either way. Silica's is 9.9 eV against a measured 8.9 (Afanas'ev and Stesmans, 2000)."], "quench_ps": 14.1, "partly_crystallised": false, "density_g_cm3": 7.219, "optical_permittivity_zz": 3.82, "gap_ev": {"r2scan": 4.683, "hse06": 5.72, "dielectric_dependent_pbe0": 6.575, "dielectric_dependent_pbe0_with_vibrations": 6.146}, "cations": {"Hf": {"anions_around": 6.19, "median_bond_angstrom": 2.092}, "Y": {"anions_around": 7.143, "median_bond_angstrom": 2.338}}, "largest_force_left_ev_angstrom": 0.044, "structure_from_learned_potential": {"lattice_angstrom": [[11.172, 0.0, 0.0], [0.0, 11.172, 0.0], [0.0, 0.0, 11.172]], "sites_fractional": [["O", 0.1563, 0.0667, 0.6322], ["O", 0.2327, 0.4172, 0.1613], ["O", 0.4707, 0.7217, 0.1747], ["O", 0.1839, 0.5918, 0.366], ["Hf", 0.0224, 0.9568, 0.5115], ["Y", 0.7071, 0.6444, 0.9121], ["O", 0.0704, 0.5251, 0.9989], ["Hf", 0.2522, 0.2958, 0.029], ["Hf", 0.7929, 0.4457, 0.2822], ["O", 0.2902, 0.1191, 0.9854], ["O", 0.2234, 0.8626, 0.9608], ["Hf", 0.0118, 0.2259, 0.2725], ["O", 0.9753, 0.8192, 0.372], ["O", 0.4815, 0.9068, 0.9778], ["O", 0.3078, 0.3495, 0.48], ["Hf", 0.7485, 0.1445, 0.1923], ["O", 0.3088, 0.4421, 0.9176], ["O", 0.9493, 0.4994, 0.758], ["Hf", 0.8489, 0.7023, 0.4754], ["Y", 0.9395, 0.3659, 0.9916], ["O", 0.6953, 0.2939, 0.5993], ["O", 0.0694, 0.0336, 0.8895], ["Y", 0.8664, 0.7988, 0.1924], ["O", 0.6685, 0.5597, 0.2392], ["Y", 0.4671, 0.4448, 0.7992], ["Hf", 0.6205, 0.3749, 0.0193], ["Y", 0.0566, 0.4611, 0.5281], ["O", 0.4718, 0.5042, 0.616], ["Hf", 0.342, 0.5265, 0.4867], ["O", 0.6898, 0.06, 0.5791], ["O", 0.1396, 0.178, 0.1509], ["O", 0.9014, 0.5516, 0.3773], ["O", 0.1266, 0.6919, 0.8204], ["Hf", 0.8155, 0.1871, 0.5107], ["Hf", 0.5097, 0.8714, 0.7834], ["Y", 0.476, 0.1388, 0.9464], ["Y", 0.1701, 0.903, 0.7735], ["O", 0.5476, 0.0478, 0.792], ["Hf", 0.6666, 0.9331, 0.4408], ["O", 0.6843, 0.6153, 0.4786], ["O", 0.5893, 0.2947, 0.861], ["Y", 0.1477, 0.7848, 0.2937], ["Y", 0.549, 0.1773, 0.6527], ["Hf", 0.6627, 0.9178, 0.0285], ["Hf", 0.0948, 0.5065, 0.2307], ["O", 0.7941, 0.9716, 0.139], ["O", 0.5142, 0.8788, 0.3699], ["O", 0.9918, 0.0982, 0.3978], ["O", 0.9121, 0.3289, 0.5859], ["O", 0.7176, 0.082, 0.3577], ["O", 0.5915, 0.8503, 0.6167], ["O", 0.8633, 0.264, 0.8327], ["O", 0.2469, 0.6772, 0.1081], ["O", 0.3516, 0.8771, 0.7074], ["O", 0.7288, 0.7886, 0.3391], ["Y", 0.7946, 0.9326, 0.6997], ["Hf", 0.9591, 0.6849, 0.7416], ["O", 0.6208, 0.1016, 0.0687], ["O", 0.5405, 0.5284, 0.9877], ["Y", 0.1568, 0.4767, 0.805], ["O", 0.4391, 0.5356, 0.3234], ["O", 0.9903, 0.6451, 0.5678], ["O", 0.2654, 0.9285, 0.1912], ["O", 0.4062, 0.0956, 0.542], ["O", 0.6708, 0.5148, 0.7417], ["O", 0.139, 0.3186, 0.6684], ["O", 0.6918, 0.3189, 0.1732], ["O", 0.998, 0.8637, 0.6834], ["O", 0.0812, 0.3659, 0.3547], ["O", 0.9109, 0.7157, 0.9209], ["O", 0.9145, 0.0814, 0.6252], ["O", 0.9057, 0.1914, 0.1256], ["O", 0.9386, 0.4161, 0.181], ["O", 0.0163, 0.6633, 0.1808], ["O", 0.8332, 0.8875, 0.5161], ["O", 0.6985, 0.8749, 0.8632], ["Hf", 0.5585, 0.679, 0.3305], ["Hf", 0.3548, 0.8258, 0.0863], ["O", 0.4485, 0.6935, 0.4947], ["O", 0.7711, 0.4607, 0.9639], ["O", 0.4417, 0.3103, 0.0597], ["O", 0.8358, 0.2766, 0.3493], ["Hf", 0.2754, 0.2195, 0.5937], ["O", 0.7057, 0.7563, 0.0769], ["Hf", 0.801, 0.3868, 0.7226], ["Hf", 0.0812, 0.7049, 0.004], ["Y", 0.3749, 0.9003, 0.5106], ["Hf", 0.5894, 0.6448, 0.6264], ["O", 0.1852, 0.8867, 0.4619], ["O", 0.1101, 0.2991, 0.9144], ["O", 0.0418, 0.8746, 0.1125], ["O", 0.3854, 0.2669, 0.7254], ["Hf", 0.1428, 0.016, 0.0519], ["O", 0.2183, 0.5406, 0.6194], ["O", 0.7871, 0.7177, 0.6779], ["Y", 0.0309, 0.1815, 0.7576], ["Y", 0.3944, 0.5318, 0.1327], ["O", 0.5327, 0.6929, 0.801]]}, "structure_after_r2scan": {"lattice_angstrom": [[11.492, -0.132, -0.138], [-0.132, 10.799, 0.207], [-0.138, 0.207, 11.131]], "sites_fractional": [["O", 0.1513, 0.0746, 0.6332], ["O", 0.2648, 0.4063, 0.1659], ["O", 0.5064, 0.7673, 0.1621], ["O", 0.1815, 0.593, 0.3742], ["Hf", 0.0154, 0.9601, 0.5135], ["Y", 0.7186, 0.6422, 0.9101], ["O", 0.097, 0.5257, 0.0104], ["Hf", 0.2565, 0.296, 0.0252], ["Hf", 0.7815, 0.4516, 0.2293], ["O", 0.2889, 0.1152, 0.9896], ["O", 0.2145, 0.858, 0.9665], ["Hf", 0.9987, 0.2387, 0.2629], ["O", 0.973, 0.8238, 0.3783], ["O", 0.4599, 0.904, 0.9616], ["O", 0.297, 0.3588, 0.4906], ["Hf", 0.7391, 0.1261, 0.1767], ["O", 0.312, 0.4477, 0.9152], ["O", 0.9516, 0.4963, 0.7947], ["Hf", 0.8441, 0.7, 0.456], ["Y", 0.9477, 0.3759, 0.9834], ["O", 0.7099, 0.3062, 0.5837], ["O", 0.0695, 0.0316, 0.8819], ["Y", 0.8733, 0.7843, 0.1866], ["O", 0.627, 0.5398, 0.2454], ["Y", 0.4662, 0.4469, 0.806], ["Hf", 0.62, 0.3544, 0.0142], ["Y", 0.0822, 0.4529, 0.5198], ["O", 0.4811, 0.488, 0.6142], ["Hf", 0.345, 0.5392, 0.4945], ["O", 0.688, 0.0707, 0.5713], ["O", 0.1228, 0.1827, 0.1421], ["O", 0.8584, 0.5976, 0.3124], ["O", 0.1224, 0.6953, 0.8194], ["Hf", 0.8214, 0.194, 0.4986], ["Hf", 0.5052, 0.8623, 0.786], ["Y", 0.4687, 0.1255, 0.9273], ["Y", 0.1727, 0.9018, 0.7698], ["O", 0.5597, 0.042, 0.7761], ["Hf", 0.6681, 0.9362, 0.4429], ["O", 0.6802, 0.6273, 0.4814], ["O", 0.5926, 0.2859, 0.8527], ["Y", 0.1449, 0.791, 0.3037], ["Y", 0.557, 0.1944, 0.6469], ["Hf", 0.6334, 0.8774, 0.0578], ["Hf", 0.1263, 0.5031, 0.2168], ["O", 0.7789, 0.9527, 0.1328], ["O", 0.5133, 0.8876, 0.3778], ["O", 0.9758, 0.1096, 0.4001], ["O", 0.932, 0.3244, 0.5866], ["O", 0.7303, 0.0852, 0.3518], ["O", 0.5986, 0.8477, 0.6253], ["O", 0.8576, 0.2696, 0.8278], ["O", 0.272, 0.6663, 0.1218], ["O", 0.3501, 0.8826, 0.706], ["O", 0.7217, 0.8011, 0.329], ["Y", 0.7712, 0.9356, 0.7096], ["Hf", 0.9537, 0.6847, 0.7438], ["O", 0.6056, 0.0791, 0.0628], ["O", 0.5539, 0.5184, 0.9813], ["Y", 0.1614, 0.4879, 0.8073], ["O", 0.4181, 0.5697, 0.3241], ["O", 0.9459, 0.6019, 0.5737], ["O", 0.2615, 0.9274, 0.1968], ["O", 0.406, 0.1083, 0.5425], ["O", 0.6832, 0.5066, 0.7475], ["O", 0.1491, 0.3272, 0.6747], ["O", 0.6673, 0.2984, 0.1804], ["O", 0.0076, 0.8525, 0.6713], ["O", 0.0957, 0.3626, 0.3483], ["O", 0.9225, 0.7135, 0.929], ["O", 0.9083, 0.0756, 0.6272], ["O", 0.8853, 0.1999, 0.1164], ["O", 0.9663, 0.4165, 0.1758], ["O", 0.0406, 0.6647, 0.1819], ["O", 0.8226, 0.8769, 0.5263], ["O", 0.6733, 0.8547, 0.8852], ["Hf", 0.5604, 0.6859, 0.3367], ["Hf", 0.3487, 0.8291, 0.0913], ["O", 0.454, 0.6988, 0.5099], ["O", 0.7754, 0.4606, 0.0334], ["O", 0.4468, 0.3019, 0.044], ["O", 0.8413, 0.3087, 0.344], ["Hf", 0.2779, 0.2179, 0.6064], ["O", 0.7226, 0.7225, 0.0834], ["Hf", 0.8162, 0.3944, 0.7046], ["Hf", 0.0846, 0.7121, 0.0052], ["Y", 0.3728, 0.9113, 0.5089], ["Hf", 0.5931, 0.6416, 0.6328], ["O", 0.1812, 0.8987, 0.4673], ["O", 0.1119, 0.3013, 0.9125], ["O", 0.0368, 0.882, 0.1144], ["O", 0.3878, 0.2499, 0.7434], ["Hf", 0.1375, 0.0215, 0.0486], ["O", 0.2252, 0.5598, 0.6216], ["O", 0.7831, 0.723, 0.7218], ["Y", 0.0259, 0.1877, 0.7512], ["Y", 0.4238, 0.5207, 0.1367], ["O", 0.5195, 0.6738, 0.7951]]}, "run_times": ["r²SCAN and HSE06 on the channel's crystal in our DFT code (8 atoms): 227 s on 16 vCPUs (AMD EPYC).", "melt, quench and vibrations of the glass with PET-MAD, 6 runs (98 atoms): 840 to 2,574 s each on 4 vCPUs (AMD EPYC, Intel Xeon).", "r²SCAN relaxation of the glass in our DFT code, 6 runs (98 atoms): 110 to 1,325 s each on 16 vCPUs (AMD EPYC, Intel Xeon).", "levels of the glass in our DFT code, once with HSE06 and twice with dielectric-dependent PBE0, 6 runs (98 atoms): 412 to 1,794 s each on 16 vCPUs (AMD EPYC, Intel Xeon).", "melt and quench of the insulator on the channel with PET-MAD, 10 runs (216 atoms): 558 to 993 s each on 16 vCPUs (AMD EPYC, Intel Xeon).", "r²SCAN relaxation of the stack in our DFT code, 10 runs (216 atoms): 238 to 813 s each on 16 vCPUs (AMD EPYC, Intel Xeon)."]}